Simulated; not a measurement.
{"formula": "Ag2CdSnSe2S2", "space_group": "C2", "property": "infrared spectrum", "method": {"name": "r²SCAN+rVV10, from the harmonic vibrations at Γ and the Born charges, with the response to a field in r²SCAN", "program": "dft", "known_error": "In our tests of r²SCAN on 200 measured infrared and Raman lines of 41 crystals, half of the frequencies were within 1.6% and nine in ten within 7%, soft ones worst, but no intensity was compared with a measurement."}, "notes": ["By symmetry, the optical modes are 10A + 11B, seen in both Raman and infrared spectra.", "Only a few kinds of bond are examined in naming a mode's motion, so it may also stretch others.", "The lines are at their harmonic, transverse frequencies. Stability away from Γ wasn't calculated. Intensities are areas, averaged over directions and for a mole of the formula as it's written. A relative one has the largest as 100. Brackets give the direction of the field that is absorbed. Only the main shares of the kinetic energy are given.", "The values leave out spin–orbit coupling.", "The remaining notes are on the crystal's structure and ground state.", "r²SCAN+rVV10 puts Cu's and Ag's filled d levels too high, so such a compound's gap is typically 0.6 to 1.1 eV too narrow, and can close."], "values": {"infrared_active_lines": 21, "strongest_line_cm-1": 332, "its_intensity_km_per_mol": 335, "total_intensity_km_per_mol": 1586, "highest_polar_longitudinal_frequency_cm-1": 349, "lines": [{"frequency_cm-1": 26, "symmetry": "A (∥ b)", "relative_intensity": 0, "raman_active": true, "kinetic_energy": "Ag 52%, Cd 21%, Se 17%"}, {"frequency_cm-1": 26, "symmetry": "B (⊥ b)", "relative_intensity": 0, "raman_active": true, "kinetic_energy": "Ag 43%, Cd 28%, Se 17%"}, {"frequency_cm-1": 38, "symmetry": "A (∥ b)", "relative_intensity": 0, "raman_active": true, "kinetic_energy": "Ag 75%"}, {"frequency_cm-1": 54, "symmetry": "B (⊥ b)", "relative_intensity": 0, "raman_active": true, "kinetic_energy": "Ag 71%"}, {"frequency_cm-1": 56, "symmetry": "A (∥ b)", "relative_intensity": 0, "raman_active": true, "kinetic_energy": "Ag 72%"}, {"frequency_cm-1": 61, "symmetry": "B (⊥ b)", "relative_intensity": 0, "raman_active": true, "kinetic_energy": "Cd 53%, Sn 29%"}, {"frequency_cm-1": 105, "symmetry": "B (⊥ b)", "relative_intensity": 7, "raman_active": true, "kinetic_energy": "Ag 51%, Se 21%"}, {"frequency_cm-1": 119, "symmetry": "A (∥ b)", "relative_intensity": 8, "raman_active": true, "kinetic_energy": "Cd 32%, Ag 30%, Sn 21%"}, {"frequency_cm-1": 131, "symmetry": "B (⊥ b)", "relative_intensity": 14, "raman_active": true, "kinetic_energy": "Ag 40%, Cd 26%, Sn 21%"}, {"frequency_cm-1": 149, "symmetry": "A (∥ b)", "relative_intensity": 28, "raman_active": true, "kinetic_energy": "Se 70%, Ag 20%"}, {"frequency_cm-1": 149, "symmetry": "B (⊥ b)", "relative_intensity": 11, "raman_active": true, "kinetic_energy": "Se 72%, Ag 19%"}, {"frequency_cm-1": 168, "symmetry": "A (∥ b)", "relative_intensity": 9, "raman_active": true, "kinetic_energy": "Se 81%, Cd 16%"}, {"frequency_cm-1": 176, "symmetry": "B (⊥ b)", "relative_intensity": 35, "raman_active": true, "kinetic_energy": "Se 61%, Cd 30%"}, {"frequency_cm-1": 209, "symmetry": "A (∥ b)", "relative_intensity": 17, "raman_active": true, "kinetic_energy": "Se 74%, Sn 23%"}, {"frequency_cm-1": 215, "symmetry": "B (⊥ b)", "relative_intensity": 39, "raman_active": true, "kinetic_energy": "S 85%", "motion": "stretches Ag–S"}, {"frequency_cm-1": 231, "symmetry": "B (⊥ b)", "relative_intensity": 33, "raman_active": true, "kinetic_energy": "Se 52%, Sn 41%"}, {"frequency_cm-1": 246, "symmetry": "A (∥ b)", "relative_intensity": 19, "raman_active": true, "kinetic_energy": "S 80%", "motion": "stretches Ag–S"}, {"frequency_cm-1": 259, "symmetry": "B (⊥ b)", "relative_intensity": 57, "raman_active": true, "kinetic_energy": "S 85%"}, {"frequency_cm-1": 264, "symmetry": "A (∥ b)", "relative_intensity": 24, "raman_active": true, "kinetic_energy": "S 94%"}, {"frequency_cm-1": 322, "symmetry": "A (∥ b)", "relative_intensity": 69, "raman_active": true, "kinetic_energy": "S 89%", "motion": "stretches Sn–S"}, {"frequency_cm-1": 332, "symmetry": "B (⊥ b)", "relative_intensity": 100, "raman_active": true, "kinetic_energy": "S 80%, Sn 19%", "motion": "stretches Sn–S"}]}, "structure": {"cell": {"a": 13.42, "b": 5.813, "c": 5.84, "beta": 115.35}, "sites": [["Ag", "4c", 0.2498, 0, 0.2867], ["Cd", "2a", 0, 0.5089, 0], ["Sn", "2b", 0, 0.0143, 0.5], ["Se", "4c", 0.1295, 0.7674, 0.867], ["S", "4c", 0.1168, 0.2491, 0.372]], "relaxed_in": "r²SCAN+rVV10", "starting_structure": "a calculated one from the Open Quantum Materials Database"}, "ground_state": {"method": "r²SCAN+rVV10", "program": "dft", "energy_above_hull_meV_per_atom": 20, "magnetic_order": "none"}, "notes_on_the_results": {"notes": ["The Born charges, as means over directions and each element's atoms, are 1.20 for Ag, 2.32 for Cd, 3.03 for Sn, −1.80 for Se and −2.08 for S. A line's dipole needn't follow from the mean Born charges, since their principal values run from 1.72 to 2.62 for Cd, from −2.60 to −1.17 for Se and from −3.01 to −1.43 for S."]}, "run_times": {"this_property": ["r²SCAN+rVV10 finite-difference Γ-point phonons with their ground state (8 atoms, 200 k-points): 5.4 min on 16 vCPUs (AMD EPYC).", "r²SCAN DFPT permittivity and Born charges with their ground state (8 atoms, 200 k-points, further k-points of its own for the field's response): 8 s on one H100 GPU.", "Together these used 87 vCPU-minutes and 8 s of an H100."]}}